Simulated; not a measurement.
{"formula": "Eu3P3N7", "space_group": "P2/c", "property": "Mössbauer parameters", "of": {"nucleus": "151Eu"}, "method": {"name": "r²SCAN", "program": "dft", "known_error": "In our tests its isomer shifts missed 26 measured ones by 1.3 mm/s on average, of a range of 14."}, "notes": ["The parameters are for atoms at rest. Velocities are for the γ ray of 21.54 keV. The coupling is eQVzz, for the ground level's tabulated quadrupole moment Q of +903 mb (Stone, IAEA, INDC(NDS)-0833, 2021). A site's number counts its element's sites in the structure's order.", "The isomer shift is against EuF₃, from the density at the nucleus by a straight line that is fitted to the measured shifts of 26 sites. It spreads the shifts of Eu(II) about half as widely again as they are measured. For Eu(III) it has held only in oxides and a fluoride. Beside Cl and Br, r²SCAN left that ion partly divalent, and its shift 4 mm/s too low. We haven't compared this nucleus's calculated couplings with measured ones.", "Spin–orbit coupling is left out, which can move the gradients at and beside Eu. In our tests it moved some heavy elements' by next to nothing, and Bi's in Bi₂Se₃ by over half.", "The gradients are those of the magnetic state, whose order, uneven filling of the orbitals or slight distortion can give a site a gradient or an asymmetry that the structure's symmetry forbids.", "Where the asymmetry is near 1, the signs and Vzz's axis say little.", "The remaining notes are on the crystal's structure and ground state.", "r²SCAN can make the volume of a compound of divalent Eu 5% too small.", "r²SCAN puts europium's filled 4f states too high, so the real gap may be much wider than r²SCAN's.", "r²SCAN can choose the wrong magnetic order, or give one to a crystal that really has none."], "structure": {"cell": {"a": 6.849, "b": 7.361, "c": 7.057, "beta": 104.78}, "sites": [["Eu", "2e", 0, 0.0421, 0.25], ["Eu", "4g", 0.234, 0.3981, 0.9477], ["P", "2f", 0.5, 0.1342, 0.25], ["P", "4g", 0.3249, 0.207, 0.5756], ["N", "2f", 0.5, 0.6991, 0.25], ["N", "4g", 0.1071, 0.2831, 0.5715], ["N", "4g", 0.3263, 0.016, 0.098], ["N", "4g", 0.3802, 0.2702, 0.3662]], "relaxed_in": "r²SCAN", "starting_structure": "a guess, made by putting other elements into another crystal's structure, and relaxing or resizing it with learned potentials"}, "values": {"sites": {"Eu1": {"isomer_shift_mm_per_s": -13.1, "quadrupole_coupling_mm_per_s": -11.18, "Vzz_1e21_V_per_m2": -8.9, "asymmetry": 0.9, "Vzz_axis": "towards a neighbouring N"}, "Eu2": {"isomer_shift_mm_per_s": -12.1, "quadrupole_coupling_mm_per_s": -21.46, "Vzz_1e21_V_per_m2": -17.1, "asymmetry": 0.83, "Vzz_axis": "at 21° to its shortest bond (to N)"}}, "mean_isomer_shift_mm_per_s": -12.4}, "ground_state": {"method": "r²SCAN", "program": "dft", "energy_above_hull_meV_per_atom": 0, "magnetic_order": "ferromagnetic"}, "notes_on_the_results": {"notes": ["No hyperfine field is given, since in our tests at Eu and Gd its contact part was 3 to 8 times the whole measured field."]}, "run_times": {"this_property": ["r²SCAN single point with electric field gradients (26 atoms, 128 k-points, spin-polarised): 47 s on 16 vCPUs (AMD EPYC)."]}}